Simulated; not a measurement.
{"formula": "Sc2FeIn", "space_group": "P4/mmm", "property": "magnetic moments under pressure", "method": {"name": "r²SCAN, from cells of slightly less and more volume with the shape and atoms relaxed, at 0 K", "program": "dft", "known_error": "In our tests of r²SCAN on three strongly magnetic metals, the net moment's fall with pressure was within 12% of the measured one in two of them, but three times too small in YFe₂, and in 29 crystals whose d ln m/d ln V was 1 or more, another meta-GGA found no magnetic order in half, and typically differed by a factor of two in the rest."}, "notes": ["The remaining notes are on the crystal's structure and ground state.", "r²SCAN puts the magnetic metals Cr, Fe and Co too low in energy beside many of their compounds, so one that has been made can seem unstable, most of all where that element is among its competing phases.", "r²SCAN can give a metal moments that are too large, or that the real one lacks, and can choose the wrong order."], "values": {"log_moment_slope_with_log_volume": 1.31, "hydrostatic_bulk_modulus_GPa": 77.3}, "structure": {"cell": {"a": 3.303, "c": 7.129}, "sites": [["Sc", "2g", 0, 0, 0.2131], ["Fe", "1c", 0.5, 0.5, 0], ["In", "1d", 0.5, 0.5, 0.5]], "relaxed_in": "r²SCAN", "starting_structure": "a guess, made by putting other elements into another crystal's structure, and relaxing or resizing it with learned potentials"}, "ground_state": {"method": "r²SCAN", "program": "dft", "energy_above_hull_meV_per_atom": 83, "magnetic_order": "antiferromagnetic"}, "notes_on_the_results": {"notes": ["With 2% less and more volume (steps of 0.02 in ln V), and the shape and atoms relaxed, in the same magnetic order, the pressure changes by +1.59 and −1.50 GPa, which is a bulk modulus of 77.3 GPa. Each 1% of volume changes a by 0.32% and c by 0.35%.", "The integral of the spin density's size, which is 0.89 μB per atom, changes by −2.74% when squeezed and by +2.49% when stretched, so d ln m/d ln V is 1.31."]}, "run_times": {"this_property": ["r²SCAN relaxation in a fixed cell, 5 runs (8 atoms, 576 k-points, spin-polarised): from 10 s (2 steps) to 17 s (1 step) on 16 vCPUs, summing to 63 s."]}}